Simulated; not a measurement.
{"formula": "C16H19NO3S", "space_group": "P1", "property": "refractive index and optical absorption", "method": {"name": "r²SCAN+rVV10 by independent particles, moved to HSE06's gap, without excitons, local fields, phonons or spin–orbit coupling", "program": "dft", "known_error": "In our tests on three crystals of molecules or rare-gas atoms the refractive index was 6 to 9% too high, partly because their relaxed cells are denser than the measured ones."}, "notes": ["Local fields, which are strong in a molecule or a molecular ion, would lower the index most along its bonds, and can halve the birefringence, though they hardly changed a carbonate's.", "The onsets rest on HSE06's gap, which is too narrow in such crystals, and leave out excitons, which lower a real edge and so take back much of that error, or reverse it. In our two tests, that gap lay 0.3 and 0.4 eV above the measured edge of absorption.", "Coordinates of k are in the reciprocal axes of the conventional cell.", "The remaining notes are on the crystal's structure and ground state.", "In a crystal of molecules, the gap in r²SCAN+rVV10 was typically 35 to 45% narrower than by G₀W₀ in our tests."], "structure": {"cell": {"a": 7.362, "b": 7.896, "c": 12.734, "alpha": 99.73, "beta": 89.33, "gamma": 98.78}, "sites": [["C", "1a", 0, 0, 0], ["C", "1a", -0.0014, 0.1458, 0.1931], ["C", "1a", -0.0038, 0.4393, 0.46], ["C", "1a", 0.0211, 0.3009, 0.2767], ["C", "1a", 0.0282, 0.1682, 0.0785], ["C", "1a", 0.0398, 0.6013, 0.4301], ["C", "1a", 0.071, 0.4667, 0.2494], ["C", "1a", 0.0859, 0.5993, 0.7501], ["C", "1a", 0.0793, 0.6164, 0.3246], ["C", "1a", 0.1226, 0.7793, 0.8199], ["C", "1a", 0.1391, 0.8816, 0.015], ["C", "1a", 0.1622, 0.482, 0.8176], ["C", "1a", 0.1595, 0.5781, 0.931], ["C", "1a", 0.4305, 0.1274, 0.3627], ["C", "1a", 0.4825, -0.0141, 0.5434], ["C", "1a", 0.4893, 0.8371, 0.4668], ["C", "1a", 0.5128, 0.9746, 0.6521], ["C", "1a", 0.5202, 0.1295, 0.7356], ["C", "1a", 0.5215, 0.6824, 0.4953], ["C", "1a", 0.5432, 0.8154, 0.6784], ["C", "1a", 0.5472, 0.6694, 0.6016], ["C", "1a", 0.5462, 0.7908, 0.1271], ["C", "1a", 0.5532, 0.2727, 0.9306], ["C", "1a", 0.5622, 0.3487, 0.1192], ["C", "1a", 0.5746, 0.7104, 0.0126], ["C", "1a", 0.5843, 0.1206, 0.8462], ["C", "1a", 0.6199, 0.6734, 0.1959], ["C", "1a", 0.6811, 0.5234, 0.1166], ["C", "1a", 0.6779, 0.4417, 0.9199], ["C", "1a", 0.9317, 0.138, 0.5674], ["C", "1a", 0.9822, 0.8989, 0.8146], ["C", "1a", 0.9865, 0.2858, 0.3852], ["H", "1a", 0.0673, 0.2009, 0.5986], ["H", "1a", 0.0443, 0.7171, 0.4902], ["H", "1a", 0.0865, 0.3504, 0.8108], ["H", "1a", 0.1027, 0.4783, 0.1674], ["H", "1a", 0.1123, 0.7434, 0.3013], ["H", "1a", 0.1131, 0.8296, 0.0886], ["H", "1a", 0.1525, 0.5991, 0.6732], ["H", "1a", 0.1645, 0.2402, 0.0683], ["H", "1a", 0.2589, 0.8478, 0.8043], ["H", "1a", 0.2788, 0.9557, 0.0177], ["H", "1a", 0.3052, 0.4691, 0.7986], ["H", "1a", 0.3131, 0.0278, 0.3356], ["H", "1a", 0.3995, 0.7943, 0.1373], ["H", "1a", 0.409, 0.2942, 0.9301], ["H", "1a", 0.4172, 0.3678, 0.1211], ["H", "1a", 0.407, 0.2477, 0.3374], ["H", "1a", 0.47, 0.8417, 0.3835], ["H", "1a", 0.5202, 0.0016, 0.8731], ["H", "1a", 0.5127, 0.6208, 0.2468], ["H", "1a", 0.5257, 0.5702, 0.4334], ["H", "1a", 0.5587, 0.0901, 0.3292], ["H", "1a", 0.5619, 0.8051, 0.7612], ["H", "1a", 0.5676, 0.547, 0.6239], ["H", "1a", 0.5946, 0.2974, 0.1901], ["H", "1a", 0.6174, 0.9247, 0.1416], ["H", "1a", 0.6412, 0.4909, 0.8493], ["H", "1a", 0.7318, 0.1112, 0.8437], ["H", "1a", 0.7344, 0.7436, 0.2467], ["H", "1a", 0.8206, 0.417, 0.9146], ["H", "1a", 0.8254, 0.512, 0.1281], ["H", "1a", 0.8253, 0.2164, 0.5952], ["H", "1a", 0.8438, 0.8289, 0.8247], ["H", "1a", 0.8604, 0.9303, 0.0058], ["H", "1a", 0.8972, 0.0125, 0.5935], ["H", "1a", 0.9323, 0.2508, 0.0577], ["H", "1a", 0.9376, 0.5603, 0.7367], ["H", "1a", 0.9884, 0.9466, 0.7388], ["H", "1a", 0.9675, 0.4328, 0.5425], ["O", "1a", 0.0191, 0.0481, 0.896], ["O", "1a", 0.188, 0.5229, 0.0129], ["O", "1a", 0.4816, 0.2656, 0.7136], ["O", "1a", 0.5311, 0.762, 0.932], ["O", "1a", 0.5929, 0.2221, 0.0302], ["O", "1a", 0.9503, 1.0009, 0.2165], ["N", "1a", 0.1224, 0.7391, 0.927], ["N", "1a", 0.6588, 0.5702, 0.0126], ["S", "1a", 0.4445, 0.182, 0.5062], ["S", "1a", 0.9327, 0.0815, 0.424]], "relaxed_in": "r²SCAN+rVV10", "starting_structure": "a measured one from the Crystallography Open Database"}, "values": {"refractive_index_at_long_wavelengths": 1.75, "electronic_permittivity": 3.05, "refractive_index_at_589_nm": 1.8, "refractive_index_at_589_nm_by_polarisation": {"perpendicular to the bc plane": 1.59, "at 33° from c": 1.85, "at 24° from b": 1.93}, "birefringence_at_long_wavelengths": 0.286, "birefringence_at_589_nm": 0.336, "abbe_number": 18, "onset_of_direct_absorption_at_1_per_μm_eV": 3.51, "onset_above_band_gap_eV": 0.06, "onset_of_direct_absorption_at_10_per_μm_eV": 3.51, "direct_absorption_at_589_nm_per_μm": 0, "efficiency_of_an_ideal_solar_cell_0.5_μm_thick_by_direct_absorption_percent": 1.2}, "ground_state": {"method": "r²SCAN+rVV10", "program": "dft", "energy_above_hull_meV_per_atom": 169, "magnetic_order": "none"}, "notes_on_the_results": {"notes": ["Every transition is moved up by 0.75 eV, which makes the least direct gap 3.51 eV, as in HSE06. The band gap in HSE06 is 3.45 eV, and without phonons nothing is absorbed between the two.", "The transition across r²SCAN+rVV10's least direct gap, at a point near k = (0.21, −0.36, 0.45), is weak: its Kane energy 2|p|²/m is 0.34 eV, as a mean over polarisations. The first transition at that point whose mean Kane energy is 1 eV or more lies 1.23 eV higher. But absorption is strong just above that gap, so the transition across the least direct gap doesn't describe the edge.", "Some polarisation reaches 1 per μm at 3.51 eV, and at 3.61 eV all of them do, a spread of 0.10 eV. The first polarisation lies at 17° from c and the last at 40° from b, 85° apart.", "Up to 11 eV, the mean ε₂, smoothed by 0.1 eV, has 6 peaks, of which the lowest in energy and the most prominent are 1.5 at 3.6 eV, 2.9 at 4.9 eV, 2.2 at 6.3 eV and 1.4 at 8.1 eV.", "The remaining notes are on the crystal's structure and ground state.", "Its volume ends 6% smaller than in the measured structure from which it began. The calculation leaves out thermal and zero-point expansion."]}, "run_times": {"this_property": ["HSE06 single point with band energies (80 atoms, 12 k-points, bands at 8 k-points): 1.9 min on 32 vCPUs (Intel Xeon).", "r²SCAN+rVV10 single point with independent-particle optics (80 atoms, 32 k-points, 16-point k-mesh for the optics, 294 bands, k·p interpolation between the k-points): 2.6 min on 16 vCPUs (Intel Xeon).", "r²SCAN+rVV10 single point with independent-particle optics (80 atoms, 32 k-points, 1 k-point for the optics, 109 empty bands): 2.2 min on 16 vCPUs (Intel Xeon).", "Together these used 2.3 vCPU-hours."]}}